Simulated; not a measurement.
{"formula": "Ba2SrSeO6", "space_group": "Fm-3m", "property": "point defect", "of": {"defect": "interstitial Sr"}, "method": {"name": "HSE06 supercell at one k-point, with the atoms held where r²SCAN left them after a search in PBEsol, and corrected for its size", "program": "VASP 6.6.1, with our DFT code for the band gap and the permittivities, and pydefect 0.10.1 for the correction"}, "notes": ["Charges from +2 to 0 were calculated, in a supercell of 60 atoms whose images lie 10.3 Å apart. There, at one mean-value k-point, away from Γ, VASP relaxed seven defect structures with PBEsol, and then, with r²SCAN, the best at each charge that the defect held. A relaxation stops, often at its first step in the second functional, once it is predicted to gain under 4 meV more in the first or 8 meV in the second, and that gain is counted. One that runs out of steps may have up to 50 meV left. The size correction (after Kumagai and Oba) uses a static permittivity of 16.8.", "Only its likeliest places were calculated, so a lower one may have been missed. Only the nearest neighbours are listed, so longer bonds may be left out.", "The remaining notes are on the crystal's structure and ground state.", "The gap in r²SCAN is typically 20 to 30% too narrow, by our tests."], "caution": "Some of these results are doubtful; see the notes after them.", "structure": {"cell": {"a": 8.379}, "sites": [["Ba", "8c", 0.25, 0.25, 0.25], ["Sr", "4a", 0, 0, 0], ["Se", "4b", 0.5, 0.5, 0.5], ["O", "24e", 0.2838, 0, 0]], "relaxed_in": "r²SCAN", "starting_structure": "a calculated one from the Materials Project"}, "values": {"host_band_gap_eV": 4.57, "stable_charges": [2, 0], "further_charges_may_be_stable": true, "transition_levels": [{"charges": "+2/0", "above_valence_band_eV": 2.59, "below_conduction_band_eV": 1.98}]}, "ground_state": {"method": "r²SCAN", "program": "our DFT code", "energy_above_hull_meV_per_atom": 0, "magnetic_order": "none"}, "notes_on_the_results": {"notes": ["VASP then ran HSE06 on three of the defect's structures and on the perfect cell, with the atoms held. Those are the states that were stable in r²SCAN or might become so, and the hybrid hasn't tested any other charge. The valence-band top is the perfect cell's highest level, moved by r²SCAN's step from its k-point to the true top, and the gap of 4.6 eV is HSE06's by our DFT code.", "As the Fermi level rises through the gap, the defect's charge goes from +2 to 0. (+2/0) lies 2.59 eV above the valence-band top and 1.98 eV below the conduction-band bottom. It takes more than one electron at once (negative U), and there the charge +1 lies 0.49 eV higher. No negative state was found to be stable in the gap.", "Counting from the valence-band top, the study from r²SCAN's energies, in the same gap, has (+2/0) at 2.62 eV.", "At a charge of +2, it has 5 O at 2.33 to 2.71 Å and 1 Ba at 2.70 Å, and one Ba atom has moved 1.2 Å away from it. At a charge of 0, it has 5 O at 2.23 to 2.63 Å and 1 Se at 2.72 Å, and one Ba atom has moved 0.9 Å away from it.", "At a charge of 0 at least one starting structure didn't settle, or rearranged the whole cell, and is left out. No run was made at a negative charge, since the search stops where PBEsol shows no level of the defect's own for more electrons, so such a state isn't ruled out.", "HSE06 often makes so wide a gap too narrow, by a few tenths of an eV or, in the widest, by over 2 eV, so levels may lie further from one edge or both than is given, and one just inside the true gap may be missed."], "on_the_method": {"known_error": "This sort of defect wasn't checked systematically, but donors' levels deeper than 0.1 eV were 0.3 eV from measured ones on average, and anion vacancies' 0.5 eV."}}, "run_times": {"this_property": ["Our DFT code, r²SCAN single point (10 atoms, 4×4×4 k-mesh): 4 s on 4 vCPUs (AMD EPYC 9R45).", "Our DFT code, HSE06 single point with band energies (10 atoms, 4×4×4 k-mesh, bands at 1 k-point): 20 s on 16 vCPUs (Intel Xeon).", "Our DFT code, r²SCAN single point with band energies (10 atoms, 5×5×5 k-mesh, bands at 4 k-points): 9 s on 4 vCPUs (Intel Xeon).", "Our DFT code, r²SCAN DFPT Γ-point phonons, permittivity and Born charges with their ground state (10 atoms, 4×4×4 k-mesh, further k-points of its own for the field's response): 54 s on 4 vCPUs (Intel Xeon Platinum 8488C).", "pydefect, finite-size charge corrections, 9 runs: 1 to 2 s each on 4 vCPUs (AMD EPYC), summing to 17 s.", "Its runs, timed or not, include those on the perfect crystal, and the semilocal search for the defect's structures."]}}